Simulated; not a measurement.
{"formula": "SrNi2Al", "space_group": "P6_3/mmc", "property": "optical response and colour of a metal", "method": {"name": "r²SCAN", "program": "dft", "known_error": "In our tests on 21 metals, its reflectance near 633 nm missed the measured one by 4 percentage points in the median, but by 19 to 28 in copper, TiN and AuAl₂, and in an earlier test by 38 in VN."}, "notes": ["The spectrum is that of independent particles, without local fields or spin–orbit coupling. The free electrons' damping isn't calculated, but taken as 0.1 eV. The transitions between bands are smeared by 0.1 eV, and their lifetimes, which would smooth peaks and dips, are left out.", "A reflectance is a flat surface's at normal incidence, and the colour is that of its mirror reflection in daylight. They and ε are means over polarisations. The film is free-standing and has that mean ε, and the sunlight is AM1.5G. The sphere is far smaller than the wavelength, and a value for a range is a mean over photon energy. The dip is the lowest clear local minimum from 390 to 750 nm, and its place is only rough.", "The lowest plasmon is taken as the first energy at which ε₁ rises through zero with an ε₂ under 2, or under 5 if that zero is sharp. The strongest peak of energy loss can lie far higher."], "structure": {"cell": {"a": 4.151, "c": 10.576}, "sites": [["Sr", "2c", "1/3", "2/3", 0.25], ["Ni", "4f", "1/3", "2/3", 0.5288], ["Al", "2a", 0, 0, 0]], "relaxed_in": "r²SCAN", "starting_structure": "a calculated one from the Alexandria database"}, "values": {"unscreened_plasma_energy_of_free_electrons_eV": 4.87, "least_unscreened_plasma_energy_over_polarisations_eV": 2.17, "polarisation_of_plasmon_and_onset": "across c", "lowest_plasmon_eV": 5.71, "interband_onset_eV": null, "reflectance_percent": {"450 nm": 50, "550 nm": 50, "633 nm": 50, "650 nm": 52}, "permittivity_at_633_nm": {"ε1": -2.3, "ε2": 10}, "dip_in_reflectance": {"wavelength_nm": 420, "reflectance_percent": 47}, "interband_ε2": {"0.5 eV": 13, "0.75 eV": 5.4, "1 eV": 21, "1.25 eV": 15, "1.5 eV": 12, "2 eV": 10, "3 eV": 8.3, "5 eV": 3.0}, "plasmonic_quality_−ε1/ε2_at_633_nm": 0.22, "colour_CIELAB": {"L*": 76, "a*": -2, "b*": -1, "C*": 2}, "sunlight_absorbed_by_an_opaque_piece_percent": 41, "daylight_through_a_10_nm_film_percent": 35, "width_of_hyperbolic_range_eV": 0.28, "absorption_of_a_small_sphere_in_water_um2_per_um3": {"400 to 700 nm": 24, "700 to 1350 nm": 6.9}, "mean_interband_ε2_from_800_to_2500_nm": 13}, "ground_state": {"method": "r²SCAN", "program": "dft", "energy_above_hull_meV_per_atom": 66, "magnetic_order": "none"}, "notes_on_the_results": {"notes": ["The free electrons' plasma energy is 4.87 eV (5.8 across c and 2.2 along c). The plasmon is given for light polarised across c, where the crystal conducts best. With the transitions between bands, the lowest plasmon lies at 5.71 eV, where that polarisation's ε₁ rises through zero and ε₂, with the free electrons' part, is 1.9. By axis, the lowest plasmons are: 5.71 eV across c and none under 8 eV (a zero at 0.54 eV is too damped) along c.", "Up to 8 eV, the mean ε₂ of the transitions between bands has local peaks of 20 at 1.0 eV and 4.1 at 6.7 eV. For light polarised across c, the ε₂ of the transitions between bands is already over 1 at 0.3 eV, the lowest energy that is looked at, so no onset is given. A clear window, in which it stays under 1 just above the plasmon, is looked for only where the plasmon lies under 5 eV.", "At 633 nm, by axis, ε is −5.2 + 10i across c and 3.3 + 11i along c. Depending on the polarisation, it reflects 56% across c and 39% along c, a contrast of 17 points.", "Between 0.5 and 5 eV, a small sphere of it in water absorbs with its most prominent peak at 4.32 eV, where its cross-section for each volume is 130 μm² per μm³ and ε is −2.9 + 2.6i for the polarisation that absorbs most. The sphere's plasmon needs ε₁ near −3.5 and a small ε₂.", "From 0.63 eV to 0.91 eV the crystal is hyperbolic: ε₁ is negative for one polarisation and positive for another, and in both larger in size than ε₂. The loss matters least at 0.76 eV, where ε is −57 + 13i across c and 16 + 5.5i along c. Its lower end is set by the positive ε₁, and just beyond it ε is 5.8 + 5.9i along c. Its upper end is set by the positive ε₁, and just beyond it ε is 24 + 25i along c."]}, "run_times": {"this_property": ["r²SCAN single point with independent-particle optics (8 atoms, 484 k-points, 127 bands, k·p interpolation between the k-points): 49 s on 4 vCPUs (Intel Xeon)."]}}